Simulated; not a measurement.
{"formula": "Y8SiTe3S3", "space_group": "R-3m", "property": "relaxed structure and formation energy", "method": {"name": "r²SCAN+rVV10", "program": "dft"}, "notes": ["A learned potential took the relaxation's first steps, and DFT finished it. No distortion of lower symmetry was looked for, except any that an order of spins or orbitals brings, so the crystal may be unstable against one.", "The values with spin–orbit coupling rest on a further run, with no atom moved. All the others leave it out.", "The hull is built from a list of measured and predicted phases of these elements, in the same method. Most of those were relaxed by a learned potential and then loosely by DFT, which in a few left the potential's cell as it was.", "In our tests the cohesive energies of 22 transition metals missed by 0.4 eV per atom on average, and a compound carries its elements' errors in proportion.", "The states at the Fermi level are averaged over about 0.1 eV.", "A label such as Y1 counts that element's sites, in the structure's order.", "Our list of phases has no other structure of this formula, so none was compared."], "values": {"formation_energy_eV_per_atom": -1.683, "energy_above_hull_meV_per_atom": 51, "cohesive_energy_eV_per_atom": 5.44, "band_gap_eV": 0.0, "states_at_fermi_level_per_eV_per_atom": 0.4, "unenhanced_sommerfeld_coefficient_mJ_per_K2_per_mol_of_atoms": 0.95, "density_g_per_cm3": 5.16, "volume_Å3_per_atom": 26.14, "magnetic_order": "none", "formation_energy_with_spin_orbit_eV_per_atom": -1.68, "band_gap_with_spin_orbit_eV": 0.0, "states_at_fermi_level_with_spin_orbit_per_eV_per_atom": 0.4, "dimensions_of_bonding": 3, "is_polar": false, "nearest_neighbours_Å": {"Y–S": 2.73, "Y–Si": 2.81, "Y–Te": 3.07}, "neighbours": {"Y1": "3 S at 2.73 Å and 3 Te at 3.11 Å [YS₃Te₃ octahedron, angles 81 to 96°]", "Y2": "2 S at 2.76 Å, 1 Si at 2.81 Å and 2 Te at 3.07 Å [YS₂Te₂, flat, with angles of 83, 91, 94 and 173°]", "Si": "6 Y at 2.81 Å [octahedron, angles 86 to 94°]", "Te": "6 Y (4 at 3.07 and 2 at 3.11 Å)", "S": "6 Y (2 at 2.73 and 4 at 2.76 Å)"}, "shortest_distances_of_other_pairs_Å": {"Y–Y": 3.71}, "lowest_mixture_of_other_formulas": [{"formula": "Y2TeS", "space_group": "P6_3/mmc", "share_of_atoms": 0.48, "formation_energy_eV_per_atom": -1.982, "structure_is_by_analogy": true}, {"formula": "Y3SiTe2", "space_group": "Fddd", "share_of_atoms": 0.24, "formation_energy_eV_per_atom": -1.46, "structure_is_by_analogy": true}, {"formula": "Y4SiS3", "space_group": "I4/mmm", "share_of_atoms": 0.213, "formation_energy_eV_per_atom": -2.028, "structure_is_from": "the Materials Project"}, {"formula": "Y", "share_of_atoms": 0.067}], "energy_above_that_mixture_meV_per_atom": 51}, "structure": {"cell": {"a": 8.087, "c": 20.77}, "sites": [["Y", "6c", 0, 0, 0.2653], ["Y", "18h", 0.1639, 0.8361, 0.5945], ["Si", "3a", 0, 0, 0], ["Te", "9d", 0.5, 0, 0.5], ["S", "9e", 0.5, 0, 0]], "relaxed_in": "r²SCAN+rVV10", "before_relaxation": {"source": "a calculated one from the Alexandria database", "space_group": "R-3m", "cell": {"a": 8.123, "c": 20.918}, "sites": [["Y", "6c", 0, 0, 0.2658], ["Y", "18h", 0.1643, 0.8357, 0.5949], ["Si", "3a", 0, 0, 0], ["Te", "9d", 0.5, 0, 0.5], ["S", "9e", 0.5, 0, 0]]}}, "notes_on_the_results": {"notes": ["Through its 3 Te and 3 S, Y1 shares edges with 12 Y, and corners with 6 Y (Y–S/Te–Y 180°). Through its 2 Te and 2 S, Y2 shares edges with 4 Y, and corners with 12 Y (Y–S/Te–Y 84 to 180°). That count leaves out Si.", "The formation energy is relative to hcp Y (ferromagnetic in r²SCAN+rVV10, unlike the real metal; the moments lower that metal by about 40 meV per Y atom), diamond Si, trigonal Te and orthorhombic S₈.", "No lower state came from starting with parallel spins. The first, coarse run had moments, which died in the relaxation."], "on_the_method": {"known_error": "On compounds with a large volume per atom in our tests, it missed measured formation enthalpies by 0.06 eV per atom and volumes by 1.7% on average. Its competing phases and elements may have used any of our builds. Put on one zero, their energies agreed within 0.13 meV per atom in nine of ten, but about one magnetic run in fifty ended in another state."}}, "run_times": {"relaxation_and_ground_state": ["The learned potential PET-MAD, first guess at the structure, which DFT may not use (15 atoms): 17 s on 4 vCPUs (Intel Xeon).", "r²SCAN+rVV10 single point, 2 runs (15 atoms): 13 s (108 k-points, light settings) and 22 s (3×3×3 k-mesh, spin-polarised) on 4 vCPUs (AMD EPYC).", "r²SCAN+rVV10 single point, 3 runs (15 atoms): from 10 s (6×6×6 k-mesh) to 12 s (108 k-points, spin-polarised, light settings) on 16 vCPUs (AMD EPYC), summing to 32 s.", "r²SCAN+rVV10 relaxation (15 atoms, 100 k-points, spin-polarised, 6 steps): 20 s on 16 vCPUs (AMD EPYC).", "r²SCAN+rVV10 single point with band energies (15 atoms, 5×5×5 k-mesh, bands at 65 k-points): 12 s on 16 vCPUs (AMD EPYC).", "r²SCAN+rVV10 single point with density of states (15 atoms, 4×4×4 k-mesh, 8×8×8 k-mesh for the density of states): 11 s on 16 vCPUs (AMD EPYC).", "r²SCAN+rVV10+SOC single point with density of states (15 atoms, 4×4×4 k-mesh, 8×8×8 k-mesh for the density of states): 39 s on 16 vCPUs (AMD EPYC).", "Together these used 34 vCPU-minutes."]}}